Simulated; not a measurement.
{"formula": "BaYCuFeO5", "space_group": "P4mm", "property": "infrared spectrum", "method": {"name": "PBEsol+U (U = 7 eV on Cu and 3.5 eV on Fe), from the harmonic vibrations at Γ and the Born charges", "program": "dft", "known_error": "In our tests of r²SCAN on 200 measured infrared and Raman lines of 41 crystals, half of the frequencies were within 1.6% and nine in ten within 7%, soft ones worst, but no intensity was compared with a measurement; none of those tests was in PBEsol+U."}, "notes": ["By symmetry, the optical modes are 2B1, seen in Raman spectra alone; and 6A1 + 8E, seen in both Raman and infrared spectra.", "The lines are at their harmonic, transverse frequencies. Stability away from Γ wasn't calculated. Only some are described one by one, mostly the strongest. Intensities are areas, averaged over directions and for a mole of the formula as it's written. A relative one has the largest as 100. Brackets give the direction of the field that is absorbed. Only the main shares of the kinetic energy are given. A line with no motion named may still stretch bonds.", "The remaining notes are on the crystal's structure and ground state.", "r²SCAN+U can choose the wrong magnetic order, or give one to a crystal that really has none."], "caution": "Some of these results are doubtful; see the notes after them.", "values": {"infrared_active_lines": 14, "strongest_line_cm-1": 306, "its_intensity_km_per_mol": 2788, "total_intensity_km_per_mol": 6929, "highest_polar_longitudinal_frequency_cm-1": 662, "lines": [{"frequency_cm-1": 89, "symmetry": "E (⊥ c)", "relative_intensity": 2, "raman_active": true, "kinetic_energy": "Ba 62%, Y 24%"}, {"frequency_cm-1": 110, "symmetry": "A1 (∥ c)", "relative_intensity": 8, "raman_active": true, "kinetic_energy": "Ba 63%, O 17%"}, {"frequency_cm-1": 152, "symmetry": "A1 (∥ c)", "relative_intensity": 5, "raman_active": true, "kinetic_energy": "Cu 69%, O 15%"}, {"frequency_cm-1": 178, "symmetry": "E (⊥ c)", "relative_intensity": 16, "raman_active": true, "kinetic_energy": "Y 51%, Fe 23%"}, {"frequency_cm-1": 245, "symmetry": "E (⊥ c)", "relative_intensity": 9, "raman_active": true, "kinetic_energy": "O 92%"}, {"frequency_cm-1": 306, "symmetry": "E (⊥ c)", "relative_intensity": 100, "raman_active": true, "kinetic_energy": "O 76%, Fe 17%"}, {"frequency_cm-1": 312, "symmetry": "A1 (∥ c)", "relative_intensity": 34, "raman_active": true, "kinetic_energy": "O 63%, Fe 19%, Y 15%"}, {"frequency_cm-1": 521, "symmetry": "E (⊥ c)", "relative_intensity": 18, "raman_active": true, "kinetic_energy": "O 96%", "motion": "stretches Fe–O"}, {"frequency_cm-1": 585, "symmetry": "E (⊥ c)", "relative_intensity": 40, "raman_active": true, "kinetic_energy": "O 87%", "motion": "stretches Cu–O"}, {"frequency_cm-1": 631, "symmetry": "A1 (∥ c)", "relative_intensity": 12, "raman_active": true, "kinetic_energy": "O 83%, Fe 16%", "motion": "stretches Fe–O and Cu–O"}], "all_absorbing_lines_cm-1": [89, 110, 134, 152, 178, 228, 245, 306, 312, 337, 452, 521, 585, 631], "their_relative_intensities": [2, 8, 0, 5, 16, 3, 9, 100, 34, 0, 1, 18, 40, 12]}, "structure": {"cell": {"a": 3.859, "c": 7.781}, "sites": [["Ba", "1a", 0, 0, 0], ["Y", "1a", 0, 0, 0.4673], ["Cu", "1b", 0.5, 0.5, 0.2576], ["Fe", "1b", 0.5, 0.5, 0.711], ["O", "1b", 0.5, 0.5, 0.9489], ["O", "2c", 0.5, 0, 0.2803], ["O", "2c", 0.5, 0, 0.6439]], "relaxed_in": "r²SCAN+U (U = 2.5 eV on Fe)", "starting_structure": "a calculated one from the Materials Project"}, "ground_state": {"method": "r²SCAN+U", "program": "dft", "energy_above_hull_meV_per_atom": 0, "magnetic_order": "antiferromagnetic"}, "notes_on_the_results": {"notes": ["Perturbation theory here doesn't take r²SCAN+U with spin, so the crystal was relaxed again in PBEsol+U, with a U of 7 eV on Cu and 3.5 eV on Fe. These results are for that crystal, and the structure that is given is the one from which it began. The new cell is 1.6% smaller, and its gap on the k-mesh is 0.85 eV.", "The Born charges, as means over directions and each element's atoms, are 2.83 for Ba, 3.96 for Y, 2.00 for Cu, 3.16 for Fe and −2.39 for O.", "The remaining notes are on the crystal's structure and ground state.", "The crystal has moments on Cu, which has no U, and in our tests on such compounds the gap in r²SCAN+U was typically a third of HSE06's."]}, "run_times": {"this_property": ["PBEsol+U single point, 6 runs (18 atoms, spin-polarised): from 14 s (32 k-points, light settings) to 86 s (256 k-points) on 4 vCPUs (Intel Xeon), summing to 3.7 min.", "PBEsol+U search for the lowest filling of the orbitals, 2 runs (18 atoms, 16 k-points, spin-polarised, light settings): 12 to 26 s each on 4 vCPUs (Intel Xeon).", "PBEsol+U relaxation (18 atoms, 100 k-points, spin-polarised, 10 steps): 46 s on 16 vCPUs (AMD EPYC).", "PBEsol+U single point with band energies (18 atoms, 200 k-points, bands at 62 k-points, spin-polarised): 18 s on 16 vCPUs (AMD EPYC).", "PBEsol+U single point with band energies (18 atoms, 200 k-points, bands at 17 k-points, spin-polarised): 62 s on 4 vCPUs (Intel Xeon).", "PBEsol+U DFPT Γ-point phonons, permittivity and Born charges with their ground state (18 atoms, 100 k-points, 240-point k-mesh for the field's response in a reduced basis, spin-polarised): 14 min on 16 vCPUs (AMD EPYC).", "Together these used 4.4 vCPU-hours."]}}